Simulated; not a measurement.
{"formula": "HoFe2Ge2", "space_group": "I4/mmm", "property": "optical response and colour of a metal", "method": {"name": "r²SCAN", "program": "our DFT code", "known_error": "In our tests on 21 metals, its reflectance near 633 nm missed the measured one by 4 percentage points in the median, but by 19 to 28 in copper, TiN and AuAl₂, and in an earlier test by 38 in VN."}, "notes": ["The spectrum is that of independent particles, without local fields or spin–orbit coupling. The free electrons' damping isn't calculated, but taken as 0.1 eV. The transitions between bands are smeared by 0.1 eV, and their lifetimes, which would smooth peaks and dips, are left out.", "A reflectance is a flat surface's at normal incidence, and the colour is that of its mirror reflection in daylight. They and ε are means over polarisations. The film is free-standing and has that mean ε, and the sunlight is AM1.5G. The sphere is far smaller than the wavelength, and a value for a range is a mean over photon energy.", "These are the figures of the magnetic order that is given, and can change much with that order. The plasma energy and colour can be far off if the moments are false. The 4f electrons of Ho are held in the core, so every transition from or to them is missing.", "The lowest plasmon is taken as the first energy at which ε₁ rises through zero with an ε₂ under 2, or under 5 if that zero is sharp. The strongest peak of energy loss can lie far higher. Over 8 eV ε₁ often grazes zero, so the plasmon can be many eV wide, and another zero could have counted. Its energy hasn't been tested against measurement.", "The remaining notes are on the crystal's structure and ground state.", "Ho is calculated as trivalent, with its 4f electrons held in the core, so their moment and levels are left out. Its PAW file is pslibrary's, regenerated with an added f projector that was set by agreement with VASP.", "r²SCAN can give a metal moments that are too large, or that the real one lacks, and can choose the wrong order."], "values": {"unscreened_plasma_energy_of_free_electrons_eV": 3.94, "least_unscreened_plasma_energy_over_polarisations_eV": 3.73, "polarisation_of_plasmon_and_onset": "along c", "lowest_plasmon_eV": 16.63, "interband_onset_eV": null, "reflectance_percent": {"450 nm": 41, "550 nm": 46, "633 nm": 52, "650 nm": 52}, "permittivity_at_633_nm": {"ε1": -0.84, "ε2": 16}, "interband_ε2": {"0.5 eV": 28, "0.75 eV": 27, "1 eV": 28, "1.25 eV": 25, "1.5 eV": 24, "2 eV": 15, "3 eV": 10, "5 eV": 9.6}, "plasmonic_quality_−ε1/ε2_at_633_nm": 0.05, "colour_CIELAB": {"L*": 74, "a*": 3, "b*": 6, "C*": 7}, "sunlight_absorbed_by_an_opaque_piece_percent": 48, "daylight_through_a_10_nm_film_percent": 33, "width_of_hyperbolic_range_eV": 0.0, "absorption_of_a_small_sphere_in_water_um2_per_um3": {"400 to 700 nm": 18, "700 to 1350 nm": 5.7}, "mean_interband_ε2_from_800_to_2500_nm": 26}, "structure": {"cell": {"a": 3.899, "c": 10.855}, "sites": [["Ho", "2a", 0, 0, 0], ["Fe", "4d", 0, 0.5, 0.25], ["Ge", "4e", 0, 0, 0.3864]], "relaxed_in": "r²SCAN", "starting_structure": "a calculated one from the Materials Project"}, "ground_state": {"method": "r²SCAN", "program": "our DFT code", "energy_above_hull_meV_per_atom": 0, "magnetic_order_without_4f_moments": "ferromagnetic"}, "notes_on_the_results": {"notes": ["The free electrons' plasma energy is 3.94 eV (3.7 across c and 4.3 along c). The plasmon is given for light polarised along c, where the crystal conducts best. That polarisation's ε₁ first rises through zero at 2.27 eV, but with an ε₂ of 10 that is too damped to count as a plasmon. The lowest zero that is sharp, or has little loss, is the plasmon at 16.63 eV.", "Up to 8 eV, the mean ε₂ of the transitions between bands has a local peak of 31 at 0.4 eV. For light polarised along c, the ε₂ of the transitions between bands is already over 1 at 0.3 eV, the lowest energy that is looked at, so no onset is given. A clear window, in which it stays under 1 just above the plasmon, is looked for only where the plasmon lies under 5 eV.", "At 633 nm, by axis, ε is 0.46 + 17i across c and −3.4 + 15i along c. Depending on the polarisation, it reflects 50% across c and 54% along c, a contrast of 3 points by the unrounded values.", "The absorption of a small sphere of it in water has no strong, clear peak between 0.5 and 5 eV, but rises to 46 μm² per μm³ by 5 eV. The sphere's plasmon needs ε₁ near −3.5 and a small ε₂.", "From 0.67 eV to 2.26 eV, ε₁ is negative for one polarisation and positive for another, and that is the widest of several such stretches. But to count as hyperbolic it has to be larger in size than ε₂ in both, and no such range is 0.05 eV wide. Within that stretch it comes nearest at 0.91 eV, where ε is 8.1 + 29i across c and −9.7 + 35i along c."]}, "run_times": {"this_property": ["Our DFT code, r²SCAN single point with independent-particle optics (5 atoms, 1,568 k-points, 41 empty bands, spin-polarised): 14 min on 4 vCPUs (AMD EPYC)."]}}